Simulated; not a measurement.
{"formula": "VPdAu6", "space_group": "P4/mmm", "property": "magnetic ground state among collinear orders", "method": {"name": "r²SCAN", "program": "dft", "known_error": "On metals of V to Ni other than oxides and halides in our tests, it told rightly whether a magnet has a net moment or is an antiferromagnet in 82 of 96, made strong magnets' net moments 14% too large on average, and gave moments to 13 of 22 that have no magnetic order. Its competing phases and elements may have used any of our builds. Put on one zero, their energies agreed within 0.13 meV per atom in nine of ten, but about one magnetic run in fifty ended in another state."}, "notes": ["The moments are spins alone, and a site's is that within a sphere whose radius is about 0.4 of its atom's shortest bond.", "A label such as Au1 counts that element's sites, in the structure's order.", "The values with spin–orbit coupling rest on a further run, with no atom moved and the spins started along c. All the others leave it out.", "Plain r²SCAN's moments in the antiferromagnetic metals that we tested were about right where the measured ones are large, but 1 to 2 μB too high where those are about 2 μB or less. Plain r²SCAN also gives moments, small or large, to many metals that have no magnetic order."], "caution": "Some of these results are doubtful; see the notes after them.", "values": {"magnetic_order": "antiferromagnetic", "kind_of_order_is_decided_in_this_method": true, "net_moment_μB_per_formula_unit": 0.0, "site_moments_μB": {"V": [2.56, -2.56], "Au1": [0.03, -0.03, 0.0]}, "with_spin_orbit": {"sizes_of_spin_moments_μB": {"V": 2.53}}, "without_it_on_the_same_k_points": {"sizes_of_spin_moments_μB": {"V": 2.56}}, "list_of_orders": [{"order": "the ground state's order (spins opposed in all of the V–V pairs at 3.93 Å and half at 5.88 Å)", "energy_meV_per_magnetic_atom": -25}, {"order": "parallel spins", "energy_meV_per_magnetic_atom": 0}, {"order": "spins opposed in all of the V–V pairs at 3.93 Å and none at 5.88 Å", "energy_meV_per_magnetic_atom": 3.1}, {"order": "spins opposed in none of the V–V pairs at 3.93 Å and 1/4 at 5.88 Å", "energy_meV_per_magnetic_atom": 29}]}, "structure": {"cell": {"a": 5.898, "c": 3.902}, "sites": [["V", "1a", 0, 0, 0], ["Pd", "1c", 0.5, 0.5, 0], ["Au", "2f", 0, 0.5, 0], ["Au", "4k", 0.2462, 0.2462, 0.5]], "relaxed_in": "r²SCAN", "starting_structure": "a calculated one from the Alexandria database"}, "ground_state": {"method": "r²SCAN", "program": "dft", "energy_above_hull_meV_per_atom": 58}, "notes_on_the_results": {"notes": ["By their coarse meshes of k-points, the list's energies can be several meV off.", "Spins are opposed in all of the V–V pairs at 3.90 Å. The spins form alternating (101) layers, 3.3 Å apart.", "This is the lowest state found from eight collinear starts. The list's distances and energies, per V, are from rougher runs with fewer k-points, on the structure relaxed from parallel spins. With the two compared states relaxed and with the full k-points, this state lies 23 meV per V below parallel spins. The list leaves out further states, from +50 up.", "In its magnetic order, a distortion strains the crystal by up to 0.6%, which is averaged out in the structure that is given."]}}